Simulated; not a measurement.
{"formula": "CeCrP2N6", "space_group": "C2/c", "property": "relaxed structure and formation energy", "method": {"name": "r²SCAN", "program": "dft", "known_error": "On magnetic metals in our tests, it missed measured formation enthalpies by 0.08 eV per atom and volumes by 2% on average. Its competing phases and elements may have used any of our builds. Put on one zero, their energies agreed within 0.13 meV per atom in nine of ten, but about one magnetic run in fifty ended in another state."}, "notes": ["A learned potential took the relaxation's first steps, and DFT finished it. No distortion of lower symmetry was looked for, except any that an order of spins or orbitals brings, so the crystal may be unstable against one.", "The hull is built from a list of measured and predicted phases of these elements, in the same method. Most of those were relaxed by a learned potential and then loosely by DFT, which in a few left the potential's cell as it was.", "In our tests the cohesive energies of 22 transition metals missed by 0.4 eV per atom on average, and a compound carries its elements' errors in proportion.", "A label such as N1 counts that element's sites, in the structure's order.", "Our list of phases has no other structure of this formula, so none was compared.", "r²SCAN leaves the 4f electron of trivalent Ce at the Fermi level, which can make an insulator a metal. A partly filled 4f shell has several states in r²SCAN, and a calculation can end in one that is up to 0.1 eV per atom above the lowest.", "r²SCAN can give a metal moments that are too large, or that the real one lacks, and can choose the wrong order."], "caution": "Some of these results are doubtful; see the notes after them.", "structure": {"cell": {"a": 9.586, "b": 8.792, "c": 5.245, "beta": 106.21}, "sites": [["Ce", "4e", 0, 0.1956, 0.25], ["Cr", "4e", 0, 0.5938, 0.25], ["P", "8f", 0.2116, 0.0897, 0.7784], ["N", "8f", 0.1115, 0.4205, 0.131], ["N", "8f", 0.1376, 0.2521, 0.6862], ["N", "8f", 0.1469, 0.0183, 0.011]], "relaxed_in": "r²SCAN", "before_relaxation": {"source": "a calculated one from the Alexandria database", "space_group": "C2/c", "cell": {"a": 9.67, "b": 8.797, "c": 5.271, "beta": 106.14}, "sites": [["Ce", "4e", 0, 0.1951, 0.25], ["Cr", "4e", 0, 0.5974, 0.25], ["P", "8f", 0.2124, 0.0897, 0.7809], ["N", "8f", 0.1112, 0.4197, 0.1298], ["N", "8f", 0.1366, 0.2527, 0.6883], ["N", "8f", 0.1473, 0.0179, 0.0132]]}}, "values": {"formation_energy_eV_per_atom": -0.889, "energy_above_hull_meV_per_atom": 79, "cohesive_energy_eV_per_atom": 5.19, "band_gap_eV": 0.0, "states_at_fermi_level_per_eV_per_atom": 0.2, "unenhanced_sommerfeld_coefficient_mJ_per_K2_per_mol_of_atoms": 0.48, "density_g_per_cm3": 5.29, "volume_Å3_per_atom": 10.61, "magnetic_order": "ferromagnetic", "kind_of_order_is_decided_in_this_method": true, "net_moment_μB_per_formula_unit": 2.0, "dimensions_of_bonding": 3, "is_polar": false, "nearest_neighbours_Å": {"P–N": 1.61, "Cr–N": 1.98, "Ce–N": 2.35}, "neighbours": {"Ce": "8 N at 2.35 to 2.64 Å [2 more N at 3.43 Å]", "Cr": "6 N (2 at 1.98, 2 at 1.99 and 2 at 2.06 Å) [CrN₆ octahedron, angles 80 to 95°]", "P": "4 N at 1.61 to 1.66 Å", "N1": "1 P at 1.63 Å, 2 Cr at 1.99 and 2.06 Å and 1 Ce at 2.41 Å", "N2": "1 P at 1.61 Å, 1 Cr at 1.98 Å (P–N–Cr 145°) and 1 Ce at 2.35 Å", "N3": "2 P at 1.64 and 1.66 Å (136° apart) and 2 Ce at 2.51 and 2.64 Å"}, "shortest_distances_of_other_pairs_Å": {"Cr–Cr": 3.1, "Ce–Cr": 3.21}, "lowest_mixture_of_other_formulas": [{"formula": "Ce2P3N7", "space_group": "C2/c", "share_of_atoms": 0.6, "formation_energy_eV_per_atom": -1.231, "structure_is_from": "OQMD"}, {"formula": "CrN", "space_group": "Fm-3m", "share_of_atoms": 0.2, "formation_energy_eV_per_atom": -0.862, "structure_is_from": "the Materials Project"}, {"formula": "P3N5", "space_group": "C2/c", "share_of_atoms": 0.133, "formation_energy_eV_per_atom": -0.421, "structure_is_from": "the Materials Project"}, {"formula": "N2", "space_group": "Pa-3", "share_of_atoms": 0.067, "formation_energy_eV_per_atom": -0.016, "structure_is_from": "the Materials Project"}], "energy_above_that_mixture_meV_per_atom": 79}, "notes_on_the_results": {"notes": ["The states at the Fermi level are averaged over about 0.1 eV. Its bands overlap so little that this average may be what gives it most of them, so they and the Sommerfeld coefficient are only rough.", "Through its 8 N, Ce shares edges with 2 Ce, 3 Cr and 4 P, and corners with 4 P. Through its 6 N, Cr shares edges with 3 Ce and 2 Cr, and corners with 6 P. Through its 4 N, P shares edges with 2 Ce, and corners with 2 Ce, 3 Cr and 2 P (P–N–P 136°).", "The formation energy is relative to fcc Ce, antiferromagnetic bcc Cr, black P (measured enthalpies usually start from red P or else from white P, which lies higher) and N₂ molecules.", "It has no gap, as the valence and conduction bands overlap, by at least 0.07 eV."]}, "run_times": {"relaxation_and_ground_state": ["The learned potential PET-OMat, first guess at the structure, which DFT may not use (20 atoms): 8 s on 4 vCPUs (Intel Xeon).", "r²SCAN single point (20 atoms, 45 k-points, spin-polarised): 24 s on 4 vCPUs (Intel Xeon).", "r²SCAN single point, 22 runs: from 10 s (20 atoms, 160 k-points, spin-polarised, light settings) to 2.3 min (40 atoms, 240 k-points, spin-polarised) on 16 vCPUs, summing to 10 min.", "r²SCAN relaxation, 6 runs (spin-polarised): from 45 s (20 atoms, 175 k-points, 8 steps) to 2.5 min (40 atoms, 96 k-points, 10 steps) on 16 vCPUs (Intel Xeon), summing to 11 min.", "r²SCAN single point with band energies, 5 runs (20 atoms, 448 k-points, spin-polarised): from 24 s (bands at 15 k-points) to 87 s (bands at 329 k-points) on 16 vCPUs, summing to 3.9 min.", "Together these used 6.7 vCPU-hours."]}}